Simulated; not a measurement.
{"formula": "BaZnTe2O7", "space_group": "Ama2", "property": "large polarons", "method": {"name": "r²SCAN, by Fröhlich's model and Feynman's solution of it, from the band masses, the Born charges and the vibrations at Γ", "program": "dft", "known_error": "In our tests on six simple semiconductors and halides, the electrons' coupling lay within 20% of the value that follows from measurements in five (listed by Devreese, arXiv:cond-mat/0004497) and was half of it in CuCl (whose measured phonon we took from memory), and holes, edges of d or f bands and compounds of Pb, Bi or Po weren't tested."}, "notes": ["Spin–orbit coupling is left out. Where an edge is made of the levels of Te, other than s levels, it can change that carrier's mass severalfold, and the other values change with the mass.", "Masses are in electron masses, at the polar phonons' energy from each band edge, and α is the Fröhlich coupling. The model leaves out short-range forces, which can trap a carrier whatever its α.", "Here k is in the reciprocal vectors of the cell that is given.", "The remaining notes are on the crystal's structure and ground state.", "The gap of an oxide of Zn, Cd, In or tetravalent Sn in r²SCAN is often half the real one."], "structure": {"cell": {"a": 5.56, "b": 15.405, "c": 7.323}, "sites": [["Ba", "4b", 0.25, 0.2105, 0], ["Zn", "4b", 0.25, 0.1152, 0.4838], ["Te", "4b", 0.25, 0.4223, 0.7385], ["Te", "4b", 0.25, 0.4266, 0.2547], ["O", "4a", 0, 0, 0.1287], ["O", "4b", 0.25, 0.3654, 0.4985], ["O", "4b", 0.25, 0.4841, 0.9669], ["O", "8c", 0.006, 0.1443, 0.6894], ["O", "8c", 0.0061, 0.3442, 0.8092]], "relaxed_in": "r²SCAN", "starting_structure": "a measured one from the Crystallography Open Database"}, "values": {"electron_frohlich_coupling": 3.81, "electron_polaron_binding_meV": 203, "electron_polaron_mass_m_e": 3.6, "hole_frohlich_coupling": 4.67, "hole_polaron_binding_meV": 246, "hole_polaron_mass_m_e": null, "mean_longitudinal_polar_phonon_meV": 50}, "ground_state": {"method": "r²SCAN", "program": "dft", "energy_above_hull_meV_per_atom": 0, "magnetic_order": "none"}, "notes_on_the_results": {"notes": ["ε∞ is 3.98 and ε₀ is 14.5, and 1/ε∞ − 1/ε₀, as a mean over directions, is 0.181. The longitudinal polar modes that screen most lie between 20 and 93 meV. One mean stands for them only roughly.", "Electrons, at a point near k = (0, 0, 0.34): the conductivity mass is 1.1, and α uses ⟨√m⟩² = 1.5. Summed over the polar modes, α is 3.81, and with a mean phonon of 50 meV the length √(ħ/2mω) is 7.1 Å. The polaron is bound by 203 meV, and its mass is 3.6. With the band's anisotropy, the coupling adds to the polaron's mass, to first order, as α = 5.20 would in a round band. By direction and band, the masses run from about 0.48 to 4.5 or more, so one mass stands for them only roughly.", "Holes, at a point near k = (0, 0, 0.55): the conductivity mass is 1.5, and α uses ⟨√m⟩² = 2.2. Summed over the polar modes, α is 4.67, and with a mean phonon of 49 meV the length √(ħ/2mω) is 6.0 Å. The polaron is bound by 246 meV, and its mass is 10. With the band's anisotropy, the coupling adds to the polaron's mass, to first order, as α = 6.99 would in a round band. By direction and band, the masses run from about 0.62 to 21 or more, so one mass stands for them only roughly. The polaron's mass counts as no value, since at so strong a coupling it rises steeply with any error in α, and the carrier may trap itself.", "Each band within 0.12 eV of an edge is calculated out to 0.4 Å⁻¹ from it, and interpolated smoothly between the calculated directions. The conductivity mass is from the carriers' mean squared speed in those bands, by Boltzmann's weights. Their kT is set to two fifths of the phonons' energy, so that a parabolic band's current would be carried at that energy.", "For the coupling and the range of masses, a band is taken as a parabola in each direction, which understates α and the polaron's mass where it flattens further out. Where it doesn't reach the phonons' energy, the parabola is fitted where it comes nearest to that, and is rough. In the coupling, a split-off band counts by its Boltzmann factor at 300 K, or is left out if it's over 0.04 eV away and flat in some direction. A polaron's mass is the conductivity mass times the factor that Feynman's whole solution gives for the ellipsoid that best fits its band."]}, "run_times": {"this_property": ["r²SCAN DFPT Γ-point phonons, permittivity and Born charges with their ground state (22 atoms, 48 k-points, further k-points of its own for the field's response): 2.1 min on 16 vCPUs (AMD EPYC).", "r²SCAN single point with band energies, 2 runs (22 atoms, 36 k-points): 25 s (bands at 105 k-points) and 27 s (bands at 106 k-points) on 16 vCPUs (AMD EPYC).", "r²SCAN single point with band energies, 2 runs (22 atoms, 36 k-points): 15 s (bands at 1 k-point) and 5.5 min (bands at 169 k-points) on 4 vCPUs.", "Together these used 71 vCPU-minutes."]}}